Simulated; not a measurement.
{"property": "hyperfine couplings of a paramagnetic defect, as ESR and ENDOR would see them", "host": "wurtzite GaN", "formula": "GaN", "defect": "Mn on a site of Ga next to Si on a site of Ga", "symbol": "Mn_Ga–Si_Ga", "charge": 1, "spin_S": "2", "method": "Every coupling is calculated by DFT, and not measured, in the plane-wave PAW program VASP 6.6.1 (a patched build), with the tensors as in Szász, Hornos, Marsman and Gali (Phys. Rev. B 88, 075202). Each is under its method's name: the screened hybrid HSE06; DD-PBE0, an unscreened hybrid with a share of 1/ε∞ = 0.184 of exact exchange (with ε∞ from r²SCAN in our DFT code); the meta-GGA r²SCAN; or the GGA PBEsol. With less exact exchange a trapped carrier tends to spread further. The cell has 156 sites, on r²SCAN's lattice from our DFT code, with the Γ point alone, a cutoff of 405 eV and the PAW files Ga_d_GW, Mn_pv, N and Si_GW. The starting structure and the spin came from an earlier search over sites, shapes and spins, in r²SCAN and HSE06 in our DFT code. HSE06 relaxed it at that spin, aiming at forces under 0.05 eV/Å. Each method was then made self-consistent at that one structure and spin, from HSE06's orbitals. To show the one k-point's error, which is probably smaller in the hybrids, PBEsol was also run on a 2×2×2 Monkhorst–Pack mesh. The contact term includes VASP's perturbative term for the core's polarisation at Mn and N, which VASP finds with a GGA's potential in every method. It leaves out the frozen core's polarisation at Ga and Si. No zero-field splitting is given, since this method can't give one for spins on heavier atoms or on separate anions. The calculation is scalar-relativistic, with no spin–orbit coupling, and so has no g shift and no orbital term. It has no vibrations either. Nuclear spins, moments and abundances are from EasySpin's table, after Stone (IAEA INDC(NDS)-0658 and 0650).", "lab_check": "For transition-metal guests' own nuclei, the method missed its check against 28 measured couplings: HSE06's median error in a coupling's size was 39%, with 8 within 30%. DD-PBE0's was 39%, r²SCAN's 51% and PBEsol's 48%. Even the 16 d³ and d⁵ ions of V to Fe, which have little orbital moment, were all too small in size in HSE06, by 30 to 57%. The 5 d⁷ and d⁸ ions of Co, Ni and Cu, whose orbital term is left out, were all too large, by 15 to 216%. For nuclei other than transition-metal guests' own, the method passed its check against 73 measured couplings of 45 centres: HSE06's median error in a coupling's size was 7%, with 65 within 30%. DD-PBE0's was 7%, r²SCAN's 10% and PBEsol's 19%. HSE06's median error in 16 measured quadrupole couplings' sizes was 8%, and 58 of 71 centres had the point group of their source's model. Signs weren't checked, and many of the measured values were read from abstracts or from others' tables. Another 8 measured centres have no finished calculation.", "known_error": "In tests in HSE06 on a few centres, the largest coupling of the atom with the most spin changed by up to 7% in a cell twice as large (5 centres, in SiC, AlN, Si₃N₄ and HfO₂), by up to 3% with a higher cutoff and finer grids (9 centres), and by under 1% when relaxed further (10). In the first two of those tests, weaker couplings changed by up to 11% and 6%. All of those were at the Γ point. For five more centres in smaller cells of InGaZnO₄, In₂O₃ and ZnO, three of them at a mean-value point, the higher cutoff and finer grids changed none by over 4%. In narrower gaps the spin reaches further, and the errors are larger: for Se⁺ in Si, in PBEsol, 512 sites on a mesh changed the nearest Si's coupling by about 20%, and a weaker one by over a factor of two. Each PAW file was tested on a few small radicals or free ions, against all-electron X2C in PySCF in the same functional, with the coupling's operator by our own code. Each isotope below has VASP's error in a for the worst test with s-like spin, and for the worst with pure p or d spin, whose a comes from polarisation alone, where there was such a test. Those errors are percentages of the all-electron HSE06 value, and a positive one lies on the side away from zero. With p or d spin, much of r²SCAN's and PBEsol's difference from HSE06 in a is this error in the core's treatment, so b and the atoms' spins compare the functionals more fairly. The field gradients weren't tested in that way. Quadrupole couplings of B, Zn, Ga, Ge and In may be somewhat off. Searching 61 defects again, with three times the random moves, found a lower state at 7 of their 183 stable charges (4%).", "definitions": "Couplings are for H = S·A·I, with the state's whole spin S, and include the sign of the isotope's magnetic moment. The isotropic part a is the contact term. The axial part b is half of the dipolar principal value of largest size, so an axial tensor has a + 2b along its axis and a − b across it. At g = 2, 28.0 MHz splits a line by 1 mT. Vzz is the electric field gradient's principal value of largest size, and η is |Vxx − Vyy|/|Vzz|. In the methods other than HSE06, b and Vzz are from the principal values whose axes lie nearest to HSE06's. An atom's spin is the net spin, in electrons, of all the space that is nearer to it than to any other atom, so a vacancy's is shared among its neighbours. The parts by angular momentum are those within its PAW sphere, which misses much of a diffuse orbital and can take in some of a neighbour's. Places are in Å from the defect's middle. They and the axes are in the Cartesian frame of the primitive cell below. A small v is a vacancy.", "notes": ["Spin lies in the d shell of Mn. Except in high-spin d⁵ and octahedral d³, the missing orbital term can change its couplings by up to a factor of three, or even their sign."], "structure_in_HSE06": {"in_words": "One Mn lies on a 4-fold site of Ga, with 4 N at 1.94 to 2.09 Å. One Si lies on a 4-fold site of Ga, with 4 N at 1.75 to 1.79 Å. Those two atoms are 3.20 Å apart.", "atoms_as_element_x_y_z_spin": ["Mn 0.82 0.47 1.29 3.84", "Si -0.82 -0.47 -1.29 0.01", "N -0.84 -0.49 0.46 0.06", "N -0.80 -2.15 -1.88 0.00", "N -2.26 0.38 -1.88 0.00", "N 0.65 0.38 -1.85 0.00", "N 0.84 0.48 3.23 -0.05", "N 2.40 -0.51 0.71 0.02", "N 0.76 2.34 0.70 0.02"]}, "spin_on_all_atoms_by_element": {"HSE06": {"Ga": 0.09, "Mn": 3.84, "N": 0.06, "Si": 0.01}, "DD-PBE0": {"Ga": 0.1, "Mn": 3.78, "N": 0.11, "Si": 0.01}, "r²SCAN": {"Ga": 0.11, "Mn": 3.74, "N": 0.14, "Si": 0.01}, "PBEsol": {"Ga": 0.14, "Mn": 3.57, "N": 0.28, "Si": 0.01}, "PBEsol on the mesh": {"Ga": 0.14, "Mn": 3.57, "N": 0.28, "Si": 0.01}}, "isotopes": {"⁵⁵Mn": {"I": "5/2", "γ/2π_MHz/T": 10.529, "Q_barn": 0.33, "natural_abundance_percent": 100.0, "tests_on_radicals": {"with pure d spin": {"all_electron_a_in_HSE06_MHz": -291, "VASP's_error_percent": {"HSE06": -9, "r²SCAN": 13, "PBEsol": 0}}}}, "²⁹Si": {"I": "1/2", "γ/2π_MHz/T": -8.465, "natural_abundance_percent": 4.6832, "tests_on_radicals": {"with s-like spin": {"all_electron_a_in_HSE06_MHz": -416, "VASP's_error_percent": {"HSE06": 1, "r²SCAN": -5, "PBEsol": 2}}, "with pure p spin": {"all_electron_a_in_HSE06_MHz": -145, "VASP's_error_percent": {"HSE06": 3, "r²SCAN": -15, "PBEsol": 8}}, "VASP's_error_in_b_in_HSE06_percent": -1}}, "⁶⁹Ga": {"I": "3/2", "γ/2π_MHz/T": 10.248, "Q_barn": 0.171, "natural_abundance_percent": 60.108, "tests_on_radicals": {"with s-like spin": {"all_electron_a_in_HSE06_MHz": 1783, "VASP's_error_percent": {"HSE06": -1, "r²SCAN": -3, "PBEsol": 0}}, "with pure p spin": {"all_electron_a_in_HSE06_MHz": -310, "VASP's_error_percent": {"HSE06": 22, "r²SCAN": 31, "PBEsol": 5}}, "VASP's_error_in_b_in_HSE06_percent": -2}}, "¹⁴N": {"I": "1", "γ/2π_MHz/T": 3.078, "Q_barn": 0.02044, "natural_abundance_percent": 99.632, "tests_on_radicals": {"with s-like spin": {"all_electron_a_in_HSE06_MHz": 127, "VASP's_error_percent": {"HSE06": 2, "r²SCAN": 13, "PBEsol": 5}}, "with pure p spin": {"all_electron_a_in_HSE06_MHz": 26.2, "VASP's_error_percent": {"HSE06": 6, "r²SCAN": 67, "PBEsol": 22}}, "VASP's_error_in_b_in_HSE06_percent": 3}}}, "about_the_shells": "No symmetry was imposed on the runs. The approximate point group has those of the crystal's operations that keep the nearby atoms within 0.07 Å (0.2 Å in a flexible network, if its bonds match), and the main spins and their couplings within 15%, in HSE06 or on a mesh if one was run. Spins and tensors are averaged over it, since the supercell and its k-point often have less symmetry than the defect. Where they split like nuclei by more than that, the group found is too low. A shell is the nuclei of one element that lie about as far from the defect's middle and whose principal values match within about 5% of the largest, by symmetry or by chance. Its values are their mean, and its place, neighbours and axis are those of one of them. Only the defect's own atoms, those with the most spin and the most strongly coupled are given, and none that lies nearly as close to the defect's image in the next cell. The values are for one frozen structure, whose spin can be gathered on fewer atoms than ESR finds. A real centre that hops or tunnels between like distortions shows their average, and one on another of the host's sites may differ.", "approximate_point_group": "Cs", "shells": [{"nucleus": "⁵⁵Mn", "count": 1, "role": "the defect's own and the one with the most spin in HSE06", "place_Å": "0.82 0.47 1.29", "neighbours": "4 N at 1.94 to 2.09 Å", "spin_on_each_atom": {"HSE06": 3.842, "DD-PBE0": 3.782, "r²SCAN": 3.742, "PBEsol": 3.572, "PBEsol on the mesh": 3.569}, "spin_in_its_sphere_in_HSE06": {"s": 0.027, "p": 0.051, "d": 3.671}, "isotropic_a_MHz": {"HSE06": -92.7, "DD-PBE0": -90.6, "r²SCAN": -66.2, "PBEsol": -79.8, "PBEsol on the mesh": -79.3}, "core's_part_of_a_in_HSE06_MHz": -237, "axial_b_MHz": {"HSE06": 21.0, "DD-PBE0": 20.8, "r²SCAN": 19.6, "PBEsol": 19.3, "PBEsol on the mesh": 19.2}, "principal_values_in_HSE06_MHz": [-123, -105, -50.6], "axis_of_b_in_HSE06": "0.86 0.50 -0.11", "quadrupole_coupling_eQVzz/h_MHz": {"HSE06": 49.4, "DD-PBE0": 46.4, "r²SCAN": 42.9, "PBEsol": 36.4, "PBEsol on the mesh": 36.0}, "η_in_HSE06": 0.49}, {"nucleus": "²⁹Si", "count": 1, "role": "the defect's own", "place_Å": "-0.82 -0.47 -1.29", "from_the_nearest_atom_with_the_most_spin_Å": 3.2, "neighbours": "4 N at 1.75 to 1.79 Å", "spin_on_each_atom": {"HSE06": 0.009, "DD-PBE0": 0.009, "r²SCAN": 0.01, "PBEsol": 0.012, "PBEsol on the mesh": 0.012}, "spin_in_its_sphere_in_HSE06": {"s": 0.001, "p": 0.002, "d": 0.002}, "isotropic_a_MHz": {"HSE06": -2.77, "DD-PBE0": -3.02, "r²SCAN": -3.37, "PBEsol": -3.94, "PBEsol on the mesh": -3.87}, "axial_b_MHz": {"HSE06": -0.46, "DD-PBE0": -0.45, "r²SCAN": -0.44, "PBEsol": -0.43, "PBEsol on the mesh": -0.43}, "principal_values_in_HSE06_MHz": [-3.68, -2.54, -2.09], "axis_of_b_in_HSE06": "0.37 0.21 0.90"}, {"nucleus": "⁶⁹Ga", "count": 2, "place_Å": "2.41 -0.47 3.91", "from_the_nearest_atom_with_the_most_spin_Å": 3.2, "neighbours": "4 N at 1.94 to 1.95 Å", "spin_on_each_atom": {"HSE06": 0.01, "DD-PBE0": 0.011, "r²SCAN": 0.012, "PBEsol": 0.014, "PBEsol on the mesh": 0.014}, "spin_in_its_sphere_in_HSE06": {"s": 0.004, "p": 0.007, "d": 0.001}, "isotropic_a_MHz": {"HSE06": 16.6, "DD-PBE0": 17.1, "r²SCAN": 20.2, "PBEsol": 20.7, "PBEsol on the mesh": 21.4}, "axial_b_MHz": {"HSE06": 1.26, "DD-PBE0": 1.32, "r²SCAN": 1.37, "PBEsol": 1.53, "PBEsol on the mesh": 1.52}, "principal_values_in_HSE06_MHz": [19.1, 15.5, 15.1], "axis_of_b_in_HSE06": "0.78 -0.49 0.40", "quadrupole_coupling_eQVzz/h_MHz": {"HSE06": 4.19, "DD-PBE0": 4.17, "r²SCAN": 4.05, "PBEsol": 4.2, "PBEsol on the mesh": 4.21}, "η_in_HSE06": 0.99}, {"nucleus": "⁶⁹Ga", "count": 2, "place_Å": "2.40 -2.34 1.33", "from_the_nearest_atom_with_the_most_spin_Å": 3.23, "neighbours": "4 N at 1.93 to 1.95 Å", "spin_on_each_atom": {"HSE06": 0.012, "DD-PBE0": 0.013, "r²SCAN": 0.014, "PBEsol": 0.016, "PBEsol on the mesh": 0.016}, "spin_in_its_sphere_in_HSE06": {"s": 0.003, "p": 0.005, "d": 0.003}, "isotropic_a_MHz": {"HSE06": 14.2, "DD-PBE0": 15.0, "r²SCAN": 17.3, "PBEsol": 18.7, "PBEsol on the mesh": 19.7}, "axial_b_MHz": {"HSE06": 1.03, "DD-PBE0": 1.07, "r²SCAN": 1.11, "PBEsol": 1.2, "PBEsol on the mesh": 1.19}, "principal_values_in_HSE06_MHz": [16.3, 13.6, 12.8], "axis_of_b_in_HSE06": "-0.02 0.94 -0.34", "quadrupole_coupling_eQVzz/h_MHz": {"HSE06": -2.39, "DD-PBE0": -2.41, "r²SCAN": -2.41, "PBEsol": -2.54, "PBEsol on the mesh": -2.48}, "η_in_HSE06": 0.27}, {"nucleus": "⁶⁹Ga", "count": 2, "place_Å": "3.98 0.45 1.33", "from_the_nearest_atom_with_the_most_spin_Å": 3.16, "neighbours": "4 N at 1.94 to 1.96 Å", "spin_on_each_atom": {"HSE06": 0.009, "DD-PBE0": 0.01, "r²SCAN": 0.011, "PBEsol": 0.013, "PBEsol on the mesh": 0.013}, "spin_in_its_sphere_in_HSE06": {"s": 0.003, "p": 0.004, "d": 0.002}, "isotropic_a_MHz": {"HSE06": 14.3, "DD-PBE0": 15.1, "r²SCAN": 17.3, "PBEsol": 18.5, "PBEsol on the mesh": 18.5}, "axial_b_MHz": {"HSE06": 0.91, "DD-PBE0": 0.94, "r²SCAN": 0.93, "PBEsol": 1.06, "PBEsol on the mesh": 1.05}, "principal_values_in_HSE06_MHz": [16.2, 13.8, 13.0], "axis_of_b_in_HSE06": "0.91 0.38 0.17", "quadrupole_coupling_eQVzz/h_MHz": {"HSE06": 3.16, "DD-PBE0": 3.29, "r²SCAN": 3.33, "PBEsol": 3.78, "PBEsol on the mesh": 3.68}, "η_in_HSE06": 0.83}, {"nucleus": "⁶⁹Ga", "count": 1, "place_Å": "-0.78 -0.45 3.88", "from_the_nearest_atom_with_the_most_spin_Å": 3.19, "neighbours": "4 N at 1.94 to 1.98 Å", "spin_on_each_atom": {"HSE06": 0.004, "DD-PBE0": 0.005, "r²SCAN": 0.006, "PBEsol": 0.008, "PBEsol on the mesh": 0.008}, "spin_in_its_sphere_in_HSE06": {"s": 0.003, "p": 0.002}, "isotropic_a_MHz": {"HSE06": 12.7, "DD-PBE0": 12.9, "r²SCAN": 15.5, "PBEsol": 14.6, "PBEsol on the mesh": 15.1}, "axial_b_MHz": {"HSE06": 0.67, "DD-PBE0": 0.68, "r²SCAN": 0.68, "PBEsol": 0.78, "PBEsol on the mesh": 0.75}, "principal_values_in_HSE06_MHz": [14.1, 12.1, 12.0], "axis_of_b_in_HSE06": "-0.58 -0.33 0.75", "quadrupole_coupling_eQVzz/h_MHz": {"HSE06": 8.69, "DD-PBE0": 8.69, "r²SCAN": 8.53, "PBEsol": 8.75, "PBEsol on the mesh": 8.8}, "η_in_HSE06": 0.23}, {"nucleus": "⁶⁹Ga", "count": 2, "place_Å": "2.36 -0.49 -1.25", "from_the_nearest_atom_with_the_most_spin_Å": 3.13, "neighbours": "4 N at 1.93 to 2.01 Å", "spin_on_each_atom": {"HSE06": 0.003, "DD-PBE0": 0.004, "r²SCAN": 0.005, "PBEsol": 0.006, "PBEsol on the mesh": 0.006}, "spin_in_its_sphere_in_HSE06": {"s": 0.002, "p": 0.002}, "isotropic_a_MHz": {"HSE06": 11.5, "DD-PBE0": 12.1, "r²SCAN": 14.1, "PBEsol": 14.9, "PBEsol on the mesh": 15.2}, "axial_b_MHz": {"HSE06": 0.74, "DD-PBE0": 0.75, "r²SCAN": 0.73, "PBEsol": 0.83, "PBEsol on the mesh": 0.83}, "principal_values_in_HSE06_MHz": [13.0, 10.9, 10.6], "axis_of_b_in_HSE06": "-0.49 0.27 0.83", "quadrupole_coupling_eQVzz/h_MHz": {"HSE06": 14.3, "DD-PBE0": 14.1, "r²SCAN": 13.7, "PBEsol": 13.4, "PBEsol on the mesh": 13.3}, "η_in_HSE06": 0.54}, {"nucleus": "¹⁴N", "count": 1, "place_Å": "0.84 0.48 3.23", "from_the_nearest_atom_with_the_most_spin_Å": 1.94, "neighbours": "1 Mn at 1.94 Å and 3 Ga at 1.95 to 1.98 Å", "spin_on_each_atom": {"HSE06": -0.051, "DD-PBE0": -0.032, "r²SCAN": -0.022, "PBEsol": 0.022, "PBEsol on the mesh": 0.022}, "spin_in_its_sphere_in_HSE06": {"s": -0.005, "p": -0.058}, "isotropic_a_MHz": {"HSE06": -2.33, "DD-PBE0": -1.86, "r²SCAN": -0.93, "PBEsol": -0.94, "PBEsol on the mesh": -0.88}, "core's_part_of_a_in_HSE06_MHz": 0.98, "axial_b_MHz": {"HSE06": -1.39, "DD-PBE0": -1.25, "r²SCAN": -1.19, "PBEsol": -0.87, "PBEsol on the mesh": -0.86}, "principal_values_in_HSE06_MHz": [-5.1, -1.01, -0.87], "axis_of_b_in_HSE06": "-0.28 -0.16 0.95", "quadrupole_coupling_eQVzz/h_MHz": {"HSE06": 0.82, "DD-PBE0": 0.78, "r²SCAN": 0.74, "PBEsol": 0.65, "PBEsol on the mesh": 0.63}, "η_in_HSE06": 0.19}], "agreement_between_methods": {"about": "Each is against HSE06. The overlap is 1 − Σ|s − s′|/Σ(|s| + |s′|) over all atoms, and is 1 where their spins are the same. The counts and the mean are over the shells above that have a principal value of 5 MHz or more in HSE06, and the mean is of the changes' sizes, in the principal value whose axis lies nearest to that of HSE06's largest.", "DD-PBE0": {"overlap_of_the_atoms'_spins": 0.99, "shells_with_the_same_sign_of_a": "7 of 7", "same_strongest_shell": true, "mean_change_in_the_largest_principal_value_percent": 5}, "r²SCAN": {"overlap_of_the_atoms'_spins": 0.97, "shells_with_the_same_sign_of_a": "7 of 7", "same_strongest_shell": true, "mean_change_in_the_largest_principal_value_percent": 23}, "PBEsol": {"overlap_of_the_atoms'_spins": 0.93, "shells_with_the_same_sign_of_a": "7 of 7", "same_strongest_shell": true, "mean_change_in_the_largest_principal_value_percent": 27}}, "host_crystal": {"space_group": "P6_3mc", "primitive_cell_Å": ["3.1839 0.0000 0.0000", "-1.5920 2.7574 0.0000", "0.0000 0.0000 5.1846"], "supercell_matrix": [[3, -1, 1], [-2, -3, 2], [1, -2, -2]], "nearest_image_Å": 12.6}, "run_times": ["a rough start in PBEsol or PBEsol+U, an HSE06 relaxation, and the couplings in HSE06 and then in the three other methods, and in PBEsol on a mesh, in VASP (156 atoms): 6,309 s on 32 vCPUs (AMD EPYC)."]}